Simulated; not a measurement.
{"formula": "Mn2Ti3Sn(PO4)6", "space_group": "R3", "property": "relaxed structure and formation energy", "method": {"name": "r²SCAN+U (U = 1.7 eV on Mn and 1.4 eV on Ti)", "program": "dft", "known_error": "On oxides and halides with a U in our tests, it missed measured formation enthalpies by 0.03 eV per atom and volumes by 1% on average. Its competing phases and elements may have used any of our builds. Put on one zero, their energies agreed within 0.13 meV per atom in nine of ten, but about one magnetic run in fifty ended in another state."}, "notes": ["A learned potential took the relaxation's first steps, and DFT finished it. No distortion of lower symmetry was looked for, except any that an order of spins or orbitals brings, so the crystal may be unstable against one.", "The values with spin–orbit coupling rest on a further run, with no atom moved and the spins started along c. All the others leave it out.", "The hull is built from a list of measured and predicted phases of these elements, in the same method. Most of those were relaxed by a learned potential and then loosely by DFT, which in a few left the potential's cell as it was.", "The energies of the metals with a U, and of O₂, F₂ and Cl₂, each have a shift that is fitted to measured formation enthalpies.", "A label such as Mn1 counts that element's sites, in the structure's order.", "The formation energy is relative to Mn's fitted energy, Ti's fitted energy, grey Sn, black P (measured enthalpies usually start from red P or else from white P, which lies higher) and O₂'s fitted energy.", "In our tests on oxides, the gap in r²SCAN with a U missed measured ones by 0.5 eV on average, and was about as often too wide as too narrow.", "r²SCAN+U can choose the wrong magnetic order, or give one to a crystal that really has none."], "caution": "Some of these results are doubtful; see the notes after them.", "values": {"formation_energy_eV_per_atom": -2.64, "energy_above_hull_meV_per_atom": 18, "band_gap_eV": 0.66, "gap_is_direct": false, "least_direct_gap_eV": 0.78, "density_g_per_cm3": 3.43, "volume_Å3_per_atom": 12.66, "magnetic_order": "ferrimagnetic", "kind_of_order_is_decided_in_this_method": false, "net_moment_μB_per_formula_unit": 0.0, "formation_energy_with_spin_orbit_eV_per_atom": -2.64, "band_gap_with_spin_orbit_eV": 0.65, "dimensions_of_bonding": 3, "is_polar": true, "nearest_neighbours_Å": {"P–O": 1.51, "Ti–O": 1.89, "Sn–O": 2.0, "Mn–O": 2.19}, "neighbours": {"Mn1 and Mn2": "6 O at 2.19 to 2.29 Å", "Ti1 and Ti3": "6 O at 1.97 to 2.08 Å [TiO₆ octahedron, angles 81 to 98°]", "Ti2": "6 O (3 at 1.89 and 3 at 2.03 Å) [TiO₆ octahedron, angles 78 to 97°]", "Sn": "6 O (3 at 2.00 and 3 at 2.09 Å) [SnO₆ octahedron, angles 78 to 99°]", "P1 and P2": "4 O at 1.51 to 1.56 Å", "O1, O5 and O6": "1 P at 1.51 to 1.54 Å and 1 Ti at 1.89 to 1.97 Å (P–O–Ti 151 to 156°)", "O2, O7 and O8": "1 P at 1.53 to 1.55 Å, 1 Ti at 2.03 to 2.08 Å and 1 Mn at 2.19 to 2.27 Å", "O3": "1 P at 1.56 Å, 1 Sn at 2.09 Å and 1 Mn at 2.29 Å", "O4": "1 P at 1.54 Å and 1 Sn at 2.00 Å (P–O–Sn 150°)"}, "shortest_distances_of_other_pairs_Å": {"Mn–Ti": 2.89, "Mn–Sn": 3.14}, "lowest_mixture_of_other_formulas": [{"formula": "MnTi4(PO4)6", "space_group": "R-3", "share_of_atoms": 0.648, "formation_energy_eV_per_atom": -2.8, "structure_is_from": "the Materials Project"}, {"formula": "Mn2P2O7", "space_group": "C2/m", "share_of_atoms": 0.204, "formation_energy_eV_per_atom": -2.459}, {"formula": "Sn3(PO4)2", "space_group": "P2_1/c", "share_of_atoms": 0.12, "formation_energy_eV_per_atom": -2.084, "structure_is_from": "the Materials Project"}, {"formula": "TiO2", "space_group": "I4_1/amd", "share_of_atoms": 0.028, "formation_energy_eV_per_atom": -3.301, "structure_is_from": "the Materials Project"}], "energy_above_that_mixture_meV_per_atom": 18}, "structure": {"cell": {"a": 8.671, "c": 21}, "sites": [["Mn", "3a", 0, 0, 0.0014], ["Mn", "3a", 0, 0, 0.4975], ["Ti", "3a", 0, 0, 0.139], ["Ti", "3a", 0, 0, 0.3495], ["Ti", "3a", 0, 0, 0.6389], ["Sn", "3a", 0, 0, 0.8517], ["P", "9b", -0.0023, 0.7064, 0.2446], ["P", "9b", 0.0403, 0.3675, 0.4111], ["O", "9b", 0.0009, 0.8123, 0.3039], ["O", "9b", 0.0149, 0.1776, 0.4154], ["O", "9b", 0.0238, 0.8381, 0.9199], ["O", "9b", 0.1381, 0.4578, 0.4731], ["O", "9b", 0.1414, 0.4651, 0.3523], ["O", "9b", 0.1411, 0.6789, 0.8511], ["O", "9b", 0.1615, 0.4787, 0.7408], ["O", "9b", 0.1618, 0.6837, 0.2401]], "relaxed_in": "r²SCAN+U (U = 1.7 eV on Mn and 1.4 eV on Ti)", "before_relaxation": {"source": "a calculated one from the Materials Project", "space_group": "R3", "cell": {"a": 8.738, "c": 21.271}, "sites": [["Mn", "3a", 0, 0, 0], ["Mn", "3a", 0, 0, 0.4951], ["Ti", "3a", 0, 0, 0.1399], ["Ti", "3a", 0, 0, 0.35], ["Ti", "3a", 0, 0, 0.6385], ["Sn", "3a", 0, 0, 0.8504], ["P", "9b", 0.001, 0.7084, 0.245], ["P", "9b", 0.0388, 0.3707, 0.4106], ["O", "9b", 0.0005, 0.8072, 0.3046], ["O", "9b", 0.0167, 0.1828, 0.4149], ["O", "9b", 0.0204, 0.8345, 0.9179], ["O", "9b", 0.1323, 0.4618, 0.4723], ["O", "9b", 0.1407, 0.4734, 0.3523], ["O", "9b", 0.1406, 0.6695, 0.8518], ["O", "9b", 0.1664, 0.4813, 0.7404], ["O", "9b", 0.1661, 0.6859, 0.2402]]}}, "notes_on_the_results": {"notes": ["Through its 6 O, Mn1 shares faces with 1 Ti and 1 Sn, and corners with 6 P. Through its 6 O, Mn2 shares faces with 2 Ti, and corners with 6 P. Through its 6 O, each Ti shares a face with 1 Mn, and corners with 6 P. Through its 6 O, Sn shares a face with 1 Mn, and corners with 6 P. Through its 4 O, each P shares corners with 2 Mn, 3 Ti and 1 Sn.", "The TiO₂ in the mixture lies 8 meV per atom below its usual form, which is in space group P4_2/mnm (COD 9001681).", "No other structure of this formula was found to lie lower.", "The magnetic order is undecided, since the lowest states are too close to rank with confidence.", "Occupations of the d shells' natural orbitals, out of 1 for each spin, with U = 1.7 eV on Mn and 1.4 eV on Ti: Mn1, majority 1.00 × 2, 0.99 × 3 and minority 0.07 × 2, 0.03, 0.02 × 2; Mn2, majority 1.00 × 2, 0.99 × 3 and minority 0.07 × 2, 0.03, 0.02 × 2; Ti1, majority 0.93, 0.21 × 2, 0.11 × 2 and minority 0.19 × 2, 0.10 × 2, 0.07; Ti2, majority 0.27 × 2, 0.19, 0.17 × 2 and minority 0.27 × 2, 0.16 × 2, 0.14. Other sites are left out.", "The electrons with a U may settle in several states, and this is the lowest that a search found in this cell.", "The band gap runs from the top of the valence bands at the zone-boundary point k = (0.5, 0, 0.5) in the spin of the positive moments to the bottom of the conduction bands at the zone-boundary point k = (0, 0, 1.5) in the other. The least direct gap within one spin lies at the zone-boundary point k = (0, 0, 1.5). Here k is in the reciprocal axes of the conventional cell."]}, "run_times": {"relaxation_and_ground_state": ["The learned potential PET-OMat, first guess at the structure, which DFT may not use (36 atoms): 11 s on 4 vCPUs (Intel Xeon).", "r²SCAN+U single point, 24 runs (spin-polarised): from 18 s (36 atoms, 3×3×3 k-mesh) to 5.1 min (72 atoms, 64 k-points) on 16 vCPUs, summing to 38 min.", "r²SCAN+U single point, 2 runs (36 atoms, 16 k-points, spin-polarised, light settings): 22 to 27 s each on 4 vCPUs (AMD EPYC).", "r²SCAN+U search for the lowest filling of the orbitals, 2 runs (36 atoms, 9 k-points, spin-polarised, light settings): 32 s to 8.5 min each on 4 vCPUs (AMD EPYC).", "r²SCAN+U relaxation, 4 runs (spin-polarised): from 44 s (36 atoms, 50 k-points, 7 steps) to 3.5 min (36 atoms, 98 k-points, 13 steps) on 16 vCPUs, summing to 8.2 min.", "r²SCAN+U single point with band energies, 3 runs (36 atoms, spin-polarised): from 24 s (3×3×3 k-mesh, bands at 15 k-points) to 1.9 min (128 k-points, bands at 71 k-points) on 16 vCPUs, summing to 3.5 min.", "r²SCAN+U+SOC single point with band energies (36 atoms, 3×3×3 k-mesh, bands at 15 k-points): 58 s on 16 vCPUs (AMD EPYC).", "Together these used 14 vCPU-hours."]}}